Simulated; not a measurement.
{"formula": "CaGa2Se4", "space_group": "Fddd", "property": "point defect", "of": {"defect": "Ho on Ca's site", "site": ["Ca", "8a", 0.125, 0.125, 0.125]}, "method": {"name": "HSE06 supercell at one k-point, with the atoms held where r²SCAN left them after a search in PBEsol, and corrected for its size, with the 4f electrons of Ho held in the core, as many as Ho³⁺ has", "program": "VASP 6.6.1, with our DFT code for the band gap and the permittivities, and pydefect 0.10.1 for the correction", "known_error": "This sort of defect wasn't checked systematically, but donors' levels deeper than 0.1 eV were 0.3 eV from measured ones on average, and anion vacancies' 0.5 eV; any level at which the 4f shell of Ho gains or loses an electron is missing, and so is any charge that needs one."}, "notes": ["The 4f electrons of Ho are held in the core, so any band edge, level or trapping that they would bring is left out.", "This Ho has its usual valence at a charge of +1, so at −1 the last electrons may be trapped on the host's atoms beside it. Only the nearest neighbours are listed, so longer bonds may be left out.", "The remaining notes are on the crystal's structure and ground state.", "The gap in r²SCAN is typically 20 to 30% too narrow, by our tests."], "caution": "Some of these results are doubtful; see the notes after them.", "structure": {"origin_choice": 2, "cell": {"a": 12.737, "b": 21.107, "c": 21.213}, "sites": [["Ca", "8a", 0.125, 0.125, 0.125], ["Ca", "8b", 0.125, 0.125, 0.625], ["Ca", "16g", 0.125, 0.125, 0.3729], ["Ga", "32h", 0.0848, 0.3044, 0.2497], ["Ga", "32h", 0.1237, 0.2612, 0.7506], ["Se", "32h", 0.0021, 0.0932, 0.2486], ["Se", "32h", 0.016, 0.083, 0.7514], ["Se", "32h", -0.0016, 0.2502, 0.1631], ["Se", "32h", 0.0016, 0.2501, 0.6636]], "relaxed_in": "r²SCAN", "starting_structure": "a measured one from the Crystallography Open Database"}, "values": {"host_band_gap_eV": 3.03, "stable_charges": null, "transition_levels": [{"charges": "+1/-1", "above_valence_band_eV": null, "below_conduction_band_eV": null}]}, "ground_state": {"method": "r²SCAN", "program": "our DFT code", "energy_above_hull_meV_per_atom": 0, "magnetic_order": "none"}, "notes_on_the_results": {"notes": ["Charges from +1 to −3 were calculated, in a supercell of 56 atoms whose images lie 12.3 Å apart. There, at one mean-value k-point, away from Γ, VASP relaxed 22 defect structures with PBEsol, and then, with r²SCAN, the best at each charge that the defect held. A relaxation stops, often at its first step in the second functional, once it is predicted to gain under 4 meV more in the first or 8 meV in the second, and that gain is counted. One that runs out of steps may have up to 50 meV left. The size correction (after Kumagai and Oba) uses a static permittivity of 9.8 to 12.6 by axis. Of three sites it is on the one that is lowest at a charge of +1, by 0.01 and 0.03 eV in PBEsol. Its other charges were started only there, and on another site its levels may differ.", "VASP then ran HSE06 on four of the defect's structures and on the perfect cell, with the atoms held. Those are the states that were stable in r²SCAN or might become so, and the hybrid hasn't tested any other charge. The valence-band top is the perfect cell's highest level, moved by r²SCAN's step from its k-point to the true top, and the gap of 3.0 eV is HSE06's by our DFT code.", "As the Fermi level rises through the gap, the defect's charge seems to go from +1 to −1. (+1/−1) isn't settled: at a charge of 0, the search for a trapped electron found only one that has at most a quarter of its orbital on any one atom, and whose depth this method can't give. Such a carrier can still be a small polaron that one atom shares with its neighbours. By r²SCAN or r²SCAN+rVV10, with the self-interaction taken out, most that we examined had over two thirds of their orbital on seven atoms. Whatever that state's energy, the charges +1 and −1 cross 2.77 eV above the valence-band top and 0.26 eV below the conduction-band bottom, so the donor level is at least that deep. The charge of −1 may not be stable at all, since the state at a charge of 0 may lie lower.", "Counting from the valence-band top, the study from r²SCAN's energies, in the same gap, has (+1/−1) unsettled at 2.67 eV; (−1/−3) at 2.98 eV. Not all of that study's levels are settled.", "At a charge of +1, it has 8 Se at 3.04 to 3.09 Å, where Ca had 8 Se at 3.13 to 3.20 Å. At a charge of −1, it has 8 Se at 2.92 to 3.30 Å, where Ca had 8 Se at 3.13 to 3.20 Å.", "HSE06 often makes so wide a gap too narrow, by a few tenths of an eV or, in the widest, by over 2 eV, so levels may lie further from one edge or both than is given, and one just inside the true gap may be missed.", "The remaining notes are on the crystal's structure and ground state.", "An estimate puts this formula's other structure higher. It rests on a stored DFT result in our DFT code's r²SCAN+rVV10, shifted by a fit to the scale of our DFT code's r²SCAN. Only the shift depends on a structure that a learned potential relaxed."]}, "run_times": {"this_property": ["Our DFT code, r²SCAN single point (56 atoms, 2×2×2 k-mesh): 39 s on 4 vCPUs (AMD EPYC).", "Our DFT code, HSE06 single point with band energies (56 atoms, 4 k-points, bands at 3 k-points): 15 min on 32 vCPUs (AMD EPYC).", "Our DFT code, r²SCAN single point with band energies (56 atoms, 3×3×3 k-mesh, bands at 4 k-points): 35 s on 16 vCPUs (AMD EPYC).", "Our DFT code, r²SCAN DFPT Γ-point phonons, permittivity and Born charges with their ground state (56 atoms, 16 k-points, further k-points of its own for the field's response): 9.6 min on 16 vCPUs (AMD EPYC).", "pydefect, finite-size charge corrections, 35 runs: 2 to 3 s each on 4 vCPUs, summing to 86 s.", "Its runs, timed or not, include those on the perfect crystal, and the semilocal search for the defect's structures."]}}